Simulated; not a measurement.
{"formula": "Zn2PtO4", "space_group": "P4_322", "property": "large polarons", "method": {"name": "r²SCAN, by Fröhlich's model and Feynman's solution of it, from the band masses, the Born charges and the vibrations at Γ", "program": "dft", "known_error": "In our tests on six simple semiconductors and halides, the electrons' coupling lay within 20% of the value that follows from measurements in five (listed by Devreese, arXiv:cond-mat/0004497) and was half of it in CuCl (whose measured phonon we took from memory), and holes, edges of d or f bands and compounds of Pb, Bi or Po weren't tested."}, "notes": ["Spin–orbit coupling is left out. Where an edge is made of the levels of Pt, other than s levels, it can change that carrier's mass severalfold, and the other values change with the mass.", "Masses are in electron masses, at the polar phonons' energy from each band edge, and α is the Fröhlich coupling. The model leaves out short-range forces, which can trap a carrier whatever its α.", "The remaining notes are on the crystal's structure and ground state.", "The gap of an oxide of Zn, Cd, In or tetravalent Sn in r²SCAN is often half the real one."], "values": {"electron_frohlich_coupling": 1.63, "electron_polaron_binding_meV": 87, "electron_polaron_mass_m_e": 1.5, "hole_frohlich_coupling": 2.86, "hole_polaron_binding_meV": 156, "hole_polaron_mass_m_e": 9.6, "mean_longitudinal_polar_phonon_meV": 53}, "structure": {"cell": {"a": 6.051, "c": 8.512}, "sites": [["Zn", "4a", 0, 0.2298, 0], ["Zn", "4c", 0.2529, 0.2529, 0.625], ["Pt", "4b", 0.5, 0.2449, 0], ["O", "8d", 0.0148, 0.2609, 0.2442], ["O", "8d", 0.2554, 0.4775, 0.013]], "relaxed_in": "r²SCAN", "starting_structure": "a guess, made by putting other elements into another crystal's structure, and relaxing or resizing it with learned potentials"}, "ground_state": {"method": "r²SCAN", "program": "dft", "energy_above_hull_meV_per_atom": 0, "magnetic_order": "none"}, "notes_on_the_results": {"notes": ["ε∞ is 5.50 and ε₀ is 10.5, and 1/ε∞ − 1/ε₀, as a mean over directions, is 0.0867. The longitudinal polar modes that screen most lie between 20 and 81 meV. One mean stands for them only roughly.", "Electrons, at A: the conductivity mass is 1.0, and α uses ⟨√m⟩² = 1.3, over 2 bands. Summed over the polar modes, α is 1.63, and with a mean phonon of 52 meV the length √(ħ/2mω) is 7.6 Å. The polaron is bound by 87.2 meV, and its mass is 1.5. With the band's anisotropy, the coupling adds to the polaron's mass, to first order, as α = 2.09 would in a round band. The bands' mixing, which is left out, would make the polaron heavier. By direction and band, the masses run from about 0.68 to 23 or more, so one mass stands for them only roughly.", "Holes, at A: the conductivity mass is 4.8, and α uses ⟨√m⟩² = 3.9, over 2 bands. Summed over the polar modes, α is 2.86, and with a mean phonon of 53 meV the length √(ħ/2mω) is 4.3 Å. The polaron is bound by 156 meV, and its mass is 9.6. With the band's anisotropy, the coupling adds to the polaron's mass, to first order, as α = 3.28 would in a round band. The bands' mixing, which is left out, would make the polaron heavier. By direction and band, the masses run from about 2.6 to 30 or more, so one mass stands for them only roughly. So heavy a carrier, with so short a length, may really be a small polaron, which this model doesn't describe.", "Each band within 0.12 eV of an edge is calculated out to 0.4 Å⁻¹ from it, and interpolated smoothly between the calculated directions. The conductivity mass is from the carriers' mean squared speed in those bands, by Boltzmann's weights. Their kT is set to two fifths of the phonons' energy, so that a parabolic band's current would be carried at that energy.", "For the coupling and the range of masses, a band is taken as a parabola in each direction, which understates α and the polaron's mass where it flattens further out. Where it doesn't reach the phonons' energy, the parabola is fitted where it comes nearest to that, and is rough. In the coupling, a split-off band counts by its Boltzmann factor at 300 K, or is left out if it's over 0.04 eV away and flat in some direction. A polaron's mass is the conductivity mass times the factor that Feynman's whole solution gives for the ellipsoid that best fits its band."]}, "run_times": {"this_property": ["r²SCAN DFPT Γ-point phonons, permittivity and Born charges with their ground state (28 atoms, 64 k-points, further k-points of its own for the field's response): 2.9 min on 16 vCPUs (Intel Xeon).", "r²SCAN single point with band energies (28 atoms, 36 k-points, bands at 49 k-points): 10 s on 16 vCPUs (AMD EPYC).", "Together these used 49 vCPU-minutes."]}}